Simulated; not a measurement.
{"formula": "Mg2Co12As7", "space_group": "P-6", "property": "electric field gradients and quadrupole couplings", "method": {"name": "r²SCAN", "program": "dft", "known_error": "In our tests on 74 crystals, none a known magnet or with a U, 83 quadrupole couplings lay typically 10% from the measured ones, but small ones can be far off, and in four salts with nearly degenerate d orbitals Fe's Mössbauer splittings were mostly 1.6 to 3 times too large."}, "notes": ["The gradients are for atoms at rest. Vzz is the tensor's principal value of largest size. A coupling is the size of eQVzz/h, for the isotope's tabulated quadrupole moment Q (Stone, IAEA, INDC(NDS)-0833, 2021). A site's number counts its element's sites in the structure's order.", "The gradients are those of the magnetic state, whose order, uneven filling of the orbitals or slight distortion can give a site a gradient or an asymmetry that the structure's symmetry forbids. Where it makes a site's atoms differ, the largest is given. An NQR line leaves out the hyperfine field of that order, which would split it.", "The remaining notes are on the crystal's structure and ground state.", "r²SCAN puts the magnetic metals Cr, Fe and Co too low in energy beside many of their compounds, so one that has been made can seem unstable, most of all where that element is among its competing phases.", "r²SCAN can give a metal moments that are too large, or that the real one lacks, and can choose the wrong order."], "caution": "Some of these results are doubtful; see the notes after them.", "structure": {"cell": {"a": 9.206, "c": 3.664}, "sites": [["Mg", "1a", 0, 0, 0], ["Mg", "1d", "1/3", "2/3", 0.5], ["Co", "3j", 0.0963, 0.3905, 0], ["Co", "3j", 0.3873, 0.2138, 0], ["Co", "3k", 0.0503, 0.7663, 0.5], ["Co", "3k", 0.5491, 0.1259, 0.5], ["As", "1e", "2/3", "1/3", 0], ["As", "3j", 0.0841, 0.6291, 0], ["As", "3k", 0.2545, 0.0421, 0.5]], "relaxed_in": "r²SCAN", "starting_structure": "a calculated one from the Alexandria database"}, "values": {"sites": {"Mg1": {"Vzz_1e21_V_per_m2": 0.09, "asymmetry": 0.0, "isotope": "25Mg", "quadrupole_coupling_size_MHz": 0.437, "highest_NQR_line_MHz": 0.131}, "Mg2": {"Vzz_1e21_V_per_m2": 0.05, "asymmetry": 0.0, "isotope": "25Mg", "quadrupole_coupling_size_MHz": 0.231, "highest_NQR_line_MHz": 0.069}, "Co1": {"Vzz_1e21_V_per_m2": 2.44, "asymmetry": 0.54, "isotope": "59Co", "quadrupole_coupling_size_MHz": 24.8, "highest_NQR_line_MHz": 5.15}, "Co2": {"Vzz_1e21_V_per_m2": -2.03, "asymmetry": 0.02, "isotope": "59Co", "quadrupole_coupling_size_MHz": 20.6, "highest_NQR_line_MHz": 4.41}, "Co3": {"Vzz_1e21_V_per_m2": -1.15, "asymmetry": 0.37, "isotope": "59Co", "quadrupole_coupling_size_MHz": 11.7, "highest_NQR_line_MHz": 2.47}, "Co4": {"Vzz_1e21_V_per_m2": 3.28, "asymmetry": 0.51, "isotope": "59Co", "quadrupole_coupling_size_MHz": 33.3, "highest_NQR_line_MHz": 6.94}, "As1": {"Vzz_1e21_V_per_m2": 7.53, "asymmetry": 0.0, "Vzz_axis": "along c", "isotope": "75As", "quadrupole_coupling_size_MHz": 56.6, "highest_NQR_line_MHz": 28.3}, "As2": {"Vzz_1e21_V_per_m2": -8.41, "asymmetry": 0.22, "Vzz_axis": "at right angles to c (towards a neighbouring Co)", "isotope": "75As", "quadrupole_coupling_size_MHz": 63.2, "highest_NQR_line_MHz": 31.9}, "As3": {"Vzz_1e21_V_per_m2": 4.86, "asymmetry": 0.98, "isotope": "75As", "quadrupole_coupling_size_MHz": 36.5, "highest_NQR_line_MHz": 21.0}}}, "ground_state": {"method": "r²SCAN", "program": "dft", "energy_above_hull_meV_per_atom": 82, "magnetic_order": "ferromagnetic"}, "notes_on_the_results": {"notes": ["By Löwdin's projections, As1's p orbital along the axis of Vzz holds 1.27 electrons, and the two across it 1.26 each on average; As2's p orbital along the axis of Vzz holds 1.36 electrons, and the two across it 1.32 each on average; As3's p orbital along the axis of Vzz holds 1.35 electrons, and the two across it 1.33 each on average. These counts move charge from anions to cations, so they compare only between sites with like neighbours, and to about 0.03 electron. In our tests an imbalance of under 0.2 electron followed the gradient poorly.", "At Mg1, Mg2, Co1, Co2, Co3 and Co4, a coarser mesh of k-points may change the gradient by up to a quarter, or by 0.04 × 10²¹ V/m² where it is small.", "Where the asymmetry is near 1, Vzz's sign and axis say little.", "The remaining notes are on the crystal's structure and ground state.", "Another structure of this formula, one from the Materials Project in space group Pnma, lies 7 meV per atom below the crystal."]}, "run_times": {"this_property": ["r²SCAN single point with electric field gradients, 2 runs (21 atoms, spin-polarised): 4.5 min (504 k-points) and 5.8 min (833 k-points) on 16 vCPUs (Intel Xeon).", "r²SCAN single point (21 atoms, 504 k-points, spin-polarised): 4.9 min on 16 vCPUs (Intel Xeon).", "Together these used 4.1 vCPU-hours."]}}